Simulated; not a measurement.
{"formula": "Ba5O4(OH)2", "space_group": "P-3m1", "property": "spin–orbit splittings at the band edges", "method": {"name": "r²SCAN with spin–orbit coupling", "program": "dft", "known_error": "In our tests on 11 semiconductors with no atom heavier than tellurium, r²SCAN's split-off energies were typically 5% under the measured ones (in Carrier and Wei, arXiv:cond-mat/0403409), while its gaps are usually too narrow, and its spin splittings have had only one test against measurement (Sakano et al., arXiv:1205.3005)."}, "notes": ["The bands, and so the gap, were made self-consistent with spin–orbit coupling, with no atom moved.", "The crystal has an inversion, which with time reversal keeps every level twofold, so no band's spins are split.", "The remaining notes are on the crystal's structure and ground state.", "The gap in r²SCAN+rVV10 is typically 20 to 30% too narrow, by our tests."], "values": {"r²SCAN_gap_without_the_coupling_eV": 2.7, "r²SCAN_gap_with_the_coupling_eV": 2.67, "valence_top_at": "M", "conduction_bottom_at": "M", "valence_spin_splitting_meV": 0, "valence_spin_splitting_coefficient_α_eV_Å": 0, "conduction_spin_splitting_meV": 0, "conduction_spin_splitting_coefficient_α_eV_Å": 0}, "structure": {"cell": {"a": 3.951, "c": 18.144}, "sites": [["Ba", "1a", 0, 0, 0], ["Ba", "2d", "1/3", "2/3", 0.1736], ["Ba", "2d", "1/3", "2/3", 0.6521], ["O", "2c", 0, 0, 0.2604], ["O", "2d", "1/3", "2/3", 0.4223], ["O", "2d", "1/3", "2/3", 0.9132], ["H", "2d", "1/3", "2/3", 0.4754]], "relaxed_in": "r²SCAN+rVV10", "starting_structure": "a calculated one, made by putting other elements into a structure from the Materials Project or the Crystallography Open Database and relaxing it with the learned potential PET-OMat"}, "ground_state": {"method": "r²SCAN+rVV10", "program": "dft", "energy_above_hull_meV_per_atom": 46, "magnetic_order": "none"}, "notes_on_the_results": {"notes": ["Without the coupling, the valence edge at M has three levels within 244 meV. With it, the second pair of levels there lies 191 meV lower than the first, and the third 334 meV lower. The closest fit to one threefold level has a split-off energy of 177 meV. That doesn't count as a value, since without the coupling another level lies only 85 meV beyond them, and may be among those pairs.", "Without the coupling, the conduction edge isn't a threefold level that lies clear of the other bands, so it gets no split-off energy."]}, "run_times": {"this_property": ["r²SCAN single point, 2 runs (13 atoms): 5 s (36 k-points) and 12 s (200 k-points) on 4 vCPUs (Intel Xeon).", "r²SCAN single point with band energies, 2 runs (13 atoms, 36 k-points): 6 s (bands at 6 k-points) and 11 s (bands at 55 k-points) on 4 vCPUs (Intel Xeon).", "r²SCAN+SOC single point with band energies (13 atoms, 36 k-points, with a search for the band edges over many further k-points): 19 s on 16 vCPUs (Intel Xeon).", "Together these used 7.3 vCPU-minutes."]}}